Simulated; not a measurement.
{"formula": "BiRh3O6", "space_group": "Cmmm", "property": "lattice thermal conductivity", "of": {"temperature_K": 600}, "method": {"name": "the phonons' Boltzmann equation with three-phonon, four-phonon and isotope scattering but none by electrons, and wave-like tunnelling between branches, on forces from r²SCAN", "program": "The DFT code, phono3py 4.13 and FourPhonon 1.3, with our own scripts for the force constants", "known_error": "In our test on six metals, against the lattice's part in published calculations that have the electrons' scattering, three came within 15% and three were about 2 to 4 times too high, and four carbides and nitrides that we checked for their high values were 4 to 9 times too high."}, "notes": ["The crystal is taken as perfectly ordered, and any mixing of its elements on one kind of site, as in a solid solution, would usually lower the conductivity, and greatly if their masses differ widely.", "The conductivity is a mean over directions, for the perfect lattice as it is at 0 K, whether or not that survives to this temperature.", "The force constants were fitted to the forces in 128 randomly displaced supercells, without the long-range forces of Born charges, which need a gap.", "In r²SCAN the crystal has no gap, or one of under 0.1 eV. Heat that electrons carry, which is most of a good metal's, is left out, and so is their scattering of phonons. In our test, InAs, InSb and black phosphorus, whose calculated gaps are under 0.1 eV, came within 13% of their measured conductivities. Cu, TiC and θ-TaN came within 15% of the lattice's part in published calculations that have that scattering, but W was 4 times as high. Al was about 2 to 3.5 times as high as published even without it. TiN, HfN, TaC and NbC, which were checked for their high values, were 4 to 9 times as high as published lattice parts.", "The strongest bonds set the cubic forces' share, which says little of a loosely held atom.", "The carriers' medians are weighted by the heat that each mode carries, and that of the free path needn't be the product of the other two. These medians follow whichever modes still carry the heat, so more scattering can raise them.", "Branches are counted from the lowest at each wavevector.", "The phonons' mesh has 910 wavevectors, and a listed mode's share of the heat is that of all its equivalent wavevectors together. The modes nearest Γ also stand for the longer waves that the mesh misses, so their shares, and those of the lowest frequencies, depend on the mesh.", "Tunnelling between branches is in the conductivity, and is left out of the shares of the heat and of the medians.", "An element's sites are numbered in the order in which the structure lists them.", "The heat capacity and the diffusivity too are the vibrations' alone.", "The supercells' electrons are smeared by 0.2 eV, which weakens any anomaly that comes from the Fermi surface.", "Wavevectors q are in the reciprocal axes of the conventional cell.", "The vibrations are calculated without spin–orbit coupling, which can shift them with such heavy atoms."], "caution": "Some of these results are doubtful; see the notes after them.", "values": {"conductivity_W_per_m_K": 8.7, "conductivity_by_axis_W_per_m_K": {"a": 8.5, "b": 8.4, "c": 9.1}, "isotopically_pure_conductivity_W_per_m_K": 8.7, "conductivity_in_100_nm_grains_W_per_m_K": 5.2, "conductivity_by_axis_within_one_100_nm_grain_W_per_m_K": {"a": 4.8, "b": 4.9, "c": 6.0}, "frequency_below_which_heat_is_carried_in_100_nm_grains_cm-1": {"50%": 116, "90%": 288}, "percent_of_heat_by_the_lowest_three_branches_in_100_nm_grains": 49, "lattice_thermal_diffusivity_mm2_per_s": 2.7, "isochoric_heat_capacity_MJ_per_m3_K": 3.25, "heat_carriers": {"median_free_path_nm": 53, "median_speed_km_per_s": 2.8, "median_lifetime_ps": 17, "percent_of_heat_capacity_that_carries_half_the_heat": 0.53}, "frequency_below_which_heat_is_carried_cm-1": {"50%": 58, "90%": 233}, "percent_of_heat_by_frequency_cm-1": {"0 to 50": 44, "50 to 100": 23, "100 to 150": 8, "150 to 200": 9, "200 to 250": 8, "250 to 300": 3, "300 to 350": 1, "over 350": 5}, "percent_of_heat_by_branch": {"1": 29, "2": 19, "3": 21, "4": 2, "5": 4, "6": 4, "7 to 30": 21}, "modes_that_carry_the_most_heat": [{"branch": 1, "at": "q = (1/7, 0, 0)", "equivalent_wavevectors": 2, "frequency_cm-1": 19, "speed_km_per_s": 2.8, "lifetime_ps": 390, "percent_of_heat": 4.8}, {"branch": 3, "at": "q = (0, 1/5, 0)", "equivalent_wavevectors": 2, "frequency_cm-1": 42, "speed_km_per_s": 6.2, "lifetime_ps": 70, "percent_of_heat": 4.2}, {"branch": 2, "at": "q = (0, 0, 1/13)", "equivalent_wavevectors": 2, "frequency_cm-1": 22, "speed_km_per_s": 2.6, "lifetime_ps": 250, "percent_of_heat": 3.5}, {"branch": 1, "at": "q = (1/7, 1/5, 0)", "equivalent_wavevectors": 4, "frequency_cm-1": 25, "speed_km_per_s": 2.7, "lifetime_ps": 160, "percent_of_heat": 3.3}, {"branch": 1, "at": "q = (1/7, 1/5, 1/13)", "equivalent_wavevectors": 8, "frequency_cm-1": 37, "speed_km_per_s": 3.0, "lifetime_ps": 56, "percent_of_heat": 2.6}, {"branch": 3, "at": "q = (0, 0, 1/13)", "equivalent_wavevectors": 2, "frequency_cm-1": 43, "speed_km_per_s": 5.2, "lifetime_ps": 42, "percent_of_heat": 2.3}, {"branch": 3, "at": "q = (0, 1/5, 1/13)", "equivalent_wavevectors": 4, "frequency_cm-1": 58, "speed_km_per_s": 5.4, "lifetime_ps": 25, "percent_of_heat": 2.3}, {"branch": 1, "at": "q = (0, 1/5, 0)", "equivalent_wavevectors": 2, "frequency_cm-1": 17, "speed_km_per_s": 2.6, "lifetime_ps": 200, "percent_of_heat": 2.1}], "heat_capacity_weighted_anharmonic_linewidth_percent_of_frequency": 2.5, "cubic_forces_at_classical_thermal_displacements_percent_of_harmonic": 18, "four_phonon_percent_of_heat_carrying_phonons_scattering": 13, "tunnelling_percent_of_conductivity": 4}, "structure": {"cell": {"a": 7.198, "b": 10.195, "c": 3.208}, "sites": [["Bi", "2a", 0, 0, 0], ["Rh", "2b", 0.5, 0, 0], ["Rh", "4f", 0.25, 0.25, 0.5], ["O", "4j", 0, 0.1657, 0.5], ["O", "8p", 0.2025, 0.3699, 0]], "relaxed_in": "r²SCAN", "starting_structure": "a guess, made by putting other elements into another crystal's structure, and relaxing or resizing it with learned potentials"}, "ground_state": {"method": "r²SCAN", "program": "dft", "energy_above_hull_meV_per_atom": 3, "magnetic_order": "none"}, "notes_on_the_results": {"notes": ["Its phonons live so long that scattering by electrons, which is left out, may well dominate. So the conductivity may be several times too high, and fall too fast with temperature.", "The conductivity would be 17% higher without four-phonon scattering, and 1% higher in the relaxation-time approximation.", "Our own correction for the longest sound waves, which phono3py's mesh samples poorly, gives 15% of the conductivity.", "The grains' walls are taken to scatter every phonon. The conductivity in grains includes 0.38 W/(m K) of tunnelling, which was calculated again with the walls' scattering added to the modes' widths. The values by axis within one grain include tunnelling.", "Tunnelling isn't calculated again for the mean values without four-phonon scattering and with one isotope of each element, but is held at 0.37 W/(m K).", "By the fitted force constants, the lowest optical mode at Γ is 91 cm⁻¹, moving the atoms mostly along a, with 62% of its kinetic energy on Bi and 31% on Rh (28% on Rh2); and the lowest mode of the waves that double the cell, at q = (1, 0, 1/2), is 47 cm⁻¹, moving the atoms mostly along a, with 97% of its kinetic energy on Bi. A mode can be low because its atoms are heavy, so these shares needn't show which atom is held most loosely.", "A separate calculation of its harmonic spectrum, by frozen waves, found no imaginary mode at its own wavevectors."]}, "run_times": {"this_property": ["Drawing of randomly displaced supercells: 1 s on 4 vCPUs (AMD EPYC).", "r²SCAN single point, 132 runs: from 9 s (30 atoms, 48 k-points) to 55 s (50 atoms, 48 k-points) on 16 vCPUs, summing to 53 min.", "phono3py and FourPhonon, phonon Boltzmann transport with three-phonon scattering and randomly sampled four-phonon processes, after a fit of force constants to given forces (10 atoms, 910 three-phonon q-points): 2.7 min on 16 vCPUs (AMD EPYC).", "Together these used 15 vCPU-hours."]}}